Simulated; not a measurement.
{"formula": "C9H11Br2NO2", "space_group": "P-1", "property": "band gap", "method": {"name": "HSE06, without phonons or spin–orbit coupling, but for the values that name the coupling", "program": "dft", "known_error": "In our tests on crystals of molecules or rare-gas atoms, HSE06's gap was 2 to 4.6 eV narrower than our G₀W₀'s and 3.8 narrower than one measured band gap, though 0.3 above one edge of absorption."}, "notes": ["Coordinates of k are in the reciprocal axes of the conventional cell."], "values": {"band_gap_eV": 4.08, "gap_type": "direct", "valence_top_at": "zone-boundary point k = (−0.5, 0.5, 0.5)", "conduction_bottom_at": "zone-boundary point k = (−0.5, 0.5, 0.5)", "least_direct_gap_eV": 4.08, "band_gap_with_spin_orbit_eV": 4.08}, "structure": {"cell": {"a": 6.419, "b": 8.151, "c": 10.263, "alpha": 100.39, "beta": 96.89, "gamma": 112.48}, "sites": [["C", "2i", -0.0025, 0.2586, 0.2666], ["C", "2i", 0.0373, 0.1708, 0.6833], ["C", "2i", 0.0642, 0.0986, 0.2151], ["C", "2i", 0.1405, 0.0209, 0.3338], ["C", "2i", 0.1794, 0.2245, 0.8266], ["C", "2i", 0.2331, 0.8344, 0.6974], ["C", "2i", 0.3509, 0.0067, 0.8144], ["C", "2i", 0.4376, 0.3276, 0.8427], ["C", "2i", 0.5118, 0.1796, 0.7791], ["H", "2i", 0.0437, 0.7382, 0.338], ["H", "2i", 0.1092, 0.2946, 0.8975], ["H", "2i", 0.1441, 0.1651, 0.6081], ["H", "2i", 0.1851, 0.0987, 0.0452], ["H", "2i", 0.2064, 0.8708, 0.6009], ["H", "2i", 0.3303, 0.7506, 0.6874], ["H", "2i", 0.3082, 0.7867, 0.1796], ["H", "2i", 0.4397, 0.9762, 0.8978], ["H", "2i", 0.4834, 0.4439, 0.7967], ["H", "2i", 0.4912, 0.1609, 0.6695], ["H", "2i", 0.5165, 0.3789, 0.9506], ["O", "2i", 0.2424, 0.1358, 0.1454], ["O", "2i", 0.316, 0.1011, 0.4185], ["N", "2i", 0.1566, 0.0485, 0.861], ["Br", "2i", 0.0538, 0.6336, 0.887], ["Br", "2i", 0.2303, 0.4552, 0.4102]], "relaxed_in": "r²SCAN+rVV10", "starting_structure": "a measured one from the Crystallography Open Database"}, "ground_state": {"method": "r²SCAN+rVV10", "program": "dft", "energy_above_hull_meV_per_atom": 268, "band_gap_eV": 2.89, "magnetic_order": "none"}, "notes_on_the_results": {"notes": ["The valence bands are as high at the zone-boundary point k = (0.5, 0, −0.5), to within 0.01 eV.", "Spin–orbit coupling doesn't change the gap in r²SCAN on this structure, and so is taken not to change HSE06's."]}, "run_times": {"this_property": ["HSE06 single point with band energies (50 atoms, 24 k-points, bands at 6 k-points): 25 s on 32 vCPUs (AMD EPYC).", "r²SCAN single point, 2 runs (50 atoms): 6 s (24 k-points) and 20 s (96 k-points) on 16 vCPUs (AMD EPYC).", "r²SCAN single point with band energies, 2 runs (50 atoms, 24 k-points): 13 s (bands at 40 k-points) and 25 s (bands at 91 k-points) on 16 vCPUs (AMD EPYC).", "r²SCAN+SOC single point with band energies (50 atoms, 24 k-points, with a search for the band edges over many further k-points): 20 s on 16 vCPUs (AMD EPYC).", "Together these used 36 vCPU-minutes.", "Of these, the runs added for a study of the band edges with spin–orbit coupling (methods run: r²SCAN, r²SCAN+SOC) used 22 vCPU-minutes.", "A calculation may also rest on runs that weren't added for it."]}}